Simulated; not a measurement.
{"formula": "Ba2Pd2Al3", "space_group": "C2/m", "property": "vacancy", "of": {"defect": "Pd vacancy", "charge": 0}, "method": {"name": "r²SCAN supercell, relaxed in a fixed cell", "program": "dft", "known_error": "In 25 pure metals the vacancy's energy was 0.3 eV from the measured one on average and up to 1.1 eV off; no alloy or metallic compound was checked, and of magnetic compounds only two oxides, whose O vacancies were 0.3 and 0.9 eV too high."}, "notes": ["It is in a supercell of 56 atoms that repeats every 11.6 Å.", "In the compound the chemical potential of Pd is at most its element's, and wherever it is lower, the vacancy costs less by as much."], "values": {"formation_energy_with_its_atom_put_in_its_element_eV": 2.46, "the_same_with_no_atom_moved_eV": 2.59, "element_as": "fcc Pd (space group Fm-3m, ferromagnetic in r²SCAN, unlike the real metal; the moments lower that metal by about 10 meV per Pd atom)", "change_of_net_moment_muB": 0.0}, "structure": {"cell": {"a": 12.276, "b": 4.24, "c": 7.863, "beta": 123.33}, "sites": [["Ba", "4i", 0.3683, 0, 0.2393], ["Pd", "4i", 0.3759, 0, 0.7916], ["Al", "2a", 0, 0, 0], ["Al", "4i", 0.1642, 0, 0.428]], "relaxed_in": "r²SCAN", "starting_structure": "a calculated one from the Alexandria database"}, "ground_state": {"method": "r²SCAN", "program": "dft", "energy_above_hull_meV_per_atom": 26, "magnetic_order": "none"}, "notes_on_the_results": {"notes": ["Relaxing moves the nearest atoms: 5 Al by 0.05 Å outwards; 1 Pd by 0.02 Å outwards.", "A learned potential (PET-OMat) gave DFT its first guess, and found no other low minimum by pushing the atoms around this vacancy."]}, "run_times": {"this_property": ["The learned potential PET-OMat, relaxations of a supercell with a vacancy (55 atoms, 1 defect position): 23 s on 16 vCPUs (Intel Xeon).", "r²SCAN relaxation in a fixed cell, 2 runs (12 k-points, 4 steps): 23 s (55 atoms) and 32 s (56 atoms) on 16 vCPUs (AMD EPYC).", "r²SCAN single point, 5 runs: from 18 s (7 atoms, 960 k-points) to 2.2 min (55 atoms, 120 k-points) on 16 vCPUs (AMD EPYC), summing to 5.4 min.", "r²SCAN single point (7 atoms, 96 k-points): 12 s on 4 vCPUs (AMD EPYC).", "Together these used 1.8 vCPU-hours.", "Its runs, timed or not, include those on the perfect crystal, but not any shared ones behind its element's energy."]}}